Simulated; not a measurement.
{"formula": "YbFeRhGe2", "space_group": "I-4m2", "property": "Bader charges", "method": {"name": "r²SCAN, with Bader's analysis of the density", "program": "our DFT code", "known_error": "In our tests on over 100 crystals, our DFT code's and VASP's mean charges of an element differed by 0.01 e in the median, and by about 0.3 e at most, in perchlorates, where our DFT code's match a calculation with all the electrons."}, "notes": ["A Bader charge is not an oxidation state: in a salt it's usually smaller, and in an alloy it also counts how the atoms share the space.", "Our own script averages the atoms' charges, and gives any maximum of the density on a bond between two like atoms of a non-metal or metalloid to those atoms.", "Electrons between the atoms, as in an electride, count as an atom's unless the density has a maximum there.", "The values leave out spin–orbit coupling.", "The remaining notes are on the crystal's structure and ground state.", "r²SCAN binds trivalent Yb too weakly, by about 0.6 eV for each Yb atom beyond its usual error, and divalent YbCl₂ by 0.4, in our tests against measurement. It also puts Yb's filled 4f levels too high, which narrows the gap of a compound of divalent Yb or closes it. r²SCAN puts the magnetic metals Cr, Fe and Co too low in energy beside many of their compounds, so one that has been made can seem unstable, most of all where that element is among its competing phases.", "r²SCAN can give a metal moments that are too large, or that the real one lacks, and can choose the wrong order."], "caution": "The crystal's structure or ground state is in some doubt; see the notes after the results.", "values": {"mean_charges_e": {"Yb": 1.46, "Fe": 0.33, "Rh": -0.78, "Ge": -0.5}, "mean_basin_volumes_Å3": {"Yb": 15.8, "Fe": 13.0, "Rh": 19.4, "Ge": 18.6}}, "structure": {"cell": {"a": 4.005, "c": 10.648}, "sites": [["Yb", "2a", 0, 0, 0], ["Fe", "2c", 0, 0.5, 0.25], ["Rh", "2d", 0, 0.5, 0.75], ["Ge", "4e", 0, 0, 0.3814]], "relaxed_in": "r²SCAN", "starting_structure": "a calculated one from the Open Quantum Materials Database"}, "ground_state": {"method": "r²SCAN", "program": "our DFT code", "energy_above_hull_meV_per_atom": 30, "magnetic_order": "antiferromagnetic"}, "notes_on_the_results": {"notes": ["The remaining notes are on the crystal's structure and ground state.", "In its magnetic order, a distortion strains the crystal by up to 0.9% and shifts atoms by up to 0.02 Å, which is averaged out in the structure that is given.", "Spin–orbit coupling takes the ground state's density of states at the Fermi level from 0.56 to 1.47 per eV per atom. So large a change may come from a sharp peak, and is then unreliable."]}, "run_times": {"this_property": ["Our DFT code, r²SCAN single point with Bader charges (10 atoms, 576 k-points, spin-polarised): 2.1 min on 16 vCPUs (Intel Xeon)."]}}